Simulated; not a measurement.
{"formula": "CaLaAgS3", "space_group": "Pnma", "property": "Bader charges", "method": {"name": "r²SCAN, with Bader's analysis of the density", "program": "our DFT code", "known_error": "In our tests on over 100 crystals, our DFT code's and VASP's mean charges of an element differed by 0.01 e in the median, and by about 0.3 e at most, in perchlorates, where our DFT code's match a calculation with all the electrons."}, "notes": ["Sites are numbered by element in the order of the structure's list, and are given only where an element's atoms differ by 0.05 e or more.", "A Bader charge is not an oxidation state: in a salt it's usually smaller, and in an alloy it also counts how the atoms share the space.", "Our own script averages the atoms' charges, and gives any maximum of the density on a bond between two like atoms of a non-metal or metalloid to those atoms.", "The remaining notes are on the crystal's structure and ground state.", "r²SCAN puts Cu's and Ag's filled d levels too high, so such a compound's gap is typically 0.6 to 1.1 eV too narrow, and can close."], "values": {"mean_charges_e": {"Ag": 0.24, "Ca": 1.55, "La": 1.92, "S": -1.24}, "charges_of_unlike_sites_e": {"S1": -1.3, "S2": -1.19, "S3": -1.22}, "mean_basin_volumes_Å3": {"Ag": 19.8, "Ca": 14.2, "La": 21.1, "S": 27.8}}, "structure": {"cell": {"a": 11.436, "b": 4.157, "c": 11.662}, "sites": [["Ag", "4c", 0.2478, 0.25, 0.2159], ["Ca", "4c", 0.3343, 0.25, 0.4913], ["La", "4c", 0.4871, 0.25, 0.8175], ["S", "4c", 0.0482, 0.25, 0.1326], ["S", "4c", 0.216, 0.25, 0.8312], ["S", "4c", 0.3964, 0.25, 0.0596]], "relaxed_in": "r²SCAN", "starting_structure": "a calculated one from the Open Quantum Materials Database"}, "ground_state": {"method": "r²SCAN", "program": "our DFT code", "energy_above_hull_meV_per_atom": 92, "magnetic_order": "none"}, "run_times": {"this_property": ["Our DFT code, r²SCAN single point with Bader charges (24 atoms, 84 k-points): 36 s on 16 vCPUs (Intel Xeon)."]}}